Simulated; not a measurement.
{"formula": "FrZnBr3", "space_group": "C2/m", "property": "orbital make-up of the electronic states", "method": {"name": "r²SCAN+rVV10, with Löwdin's projections of the states", "program": "our DFT code", "known_error": "In our tests on 61 crystals, our DFT code and VASP agreed within 0.05 eV on a centre and 1 point on a share nine times in ten, but another choice of orbitals often changes a share by 10 to 60% of itself, and typically moves a centre by 0.1 eV, or by 0.3 for an early metal's d and 0.7 for a metal's p."}, "notes": ["Our DFT code projects the states on free atoms' orbitals, made orthogonal by Löwdin's method, and our own script averages over energy, so counts and shares are approximate.", "A shell's centre is the mean energy of the middle 80% of its filled states, over all its element's atoms, and its marks are the means around their 10% and 90% points. Its count includes its share of the bonds, so a formally empty shell has one too.", "In our tests against measurement (in arXiv:1505.05245 and arXiv:2007.11150), r²SCAN put the d states of Zn and Cd 1.6 to 3.2 eV too high.", "Energies are from the valence-band top, and states are counted down to −17 eV. A shell may have gaps between its marks, so its centre is a mean and needn't be a level. Weight in a distant band can pull a mark far out, and the centre too.", "The shares of the highest filled and the lowest empty state are means over any states that are degenerate with them. Those within 0.3 eV can differ, since a flatter band nearby can outweigh that state.", "These states are calculated without spin–orbit coupling, which would split Br 4p.", "The remaining notes are on the crystal's structure and ground state.", "Nearly all the compounds of Fr from which the hull is built are copies of like elements' compounds, so a missing competing phase is likelier than usual.", "The gap of a halide in r²SCAN+rVV10 is typically 25 to 35% too narrow, by our tests.", "With spin–orbit coupling a gap in r²SCAN+rVV10 is usually too narrow, so it needn't be nearer the real one than the gap without."], "caution": "Some of these results are doubtful; see the notes after them.", "values": {"filled_shells": {"Zn 3d": {"electrons_per_atom": 10.0, "centre_eV": -5.43, "lower_mark_eV": -5.6, "upper_mark_eV": -4.8}, "Br 4p": {"electrons_per_atom": 5.7, "centre_eV": -1.22, "lower_mark_eV": -3.4, "upper_mark_eV": -0.3}}, "shares_within_0.3_eV_of_the_valence_band_top_percent": {"Br 4p": 96, "Zn 3d": 2, "the rest": 1}, "shares_within_0.3_eV_of_the_conduction_band_bottom_percent": {"Br 4p": 14, "the rest": 86}, "shares_of_the_highest_filled_state_percent": {"Br 4p": 96, "Zn 3d": 3, "the rest": 1}, "shares_of_the_lowest_empty_state_percent": {"Br 4p": 11, "the rest": 89}}, "structure": {"cell": {"a": 11.791, "b": 10.193, "c": 5.881, "beta": 89.86}, "sites": [["Fr", "4i", 0.1755, 0, 0.7357], ["Zn", "4g", 0, 0.339, 0], ["Br", "4i", 0.3911, 0, 0.2254], ["Br", "8j", 0.1175, 0.2126, 0.2394]], "relaxed_in": "r²SCAN+rVV10", "starting_structure": "a guess, made by putting other elements into another crystal's structure, with its cell estimated from like compounds, by learned potentials and a fit to DFT's volumes"}, "ground_state": {"method": "r²SCAN+rVV10", "program": "our DFT code", "energy_above_hull_meV_per_atom": 0, "magnetic_order": "none"}, "notes_on_the_results": {"notes": ["The rest of the states lies in shells that aren't named, such as most elements' outer s, or in no orbital, as between the atoms. At the conduction-band bottom it is so large that the named shells are a poor description. Most metals' empty p shells aren't projected on, so their neighbours' counts and shares take in part of that weight."]}, "run_times": {"this_property": ["Our DFT code, r²SCAN+rVV10 single point with density of states (10 atoms, 80 k-points, 640-point k-mesh for the density of states): 35 s on 16 vCPUs (Intel Xeon)."]}}